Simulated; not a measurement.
{"formula": "Cu2FeSnS4", "space_group": "I-42m", "property": "surface energy and band edges", "of": {"face": "(1 0 1)", "termination": "half a plane of Sn, with S at 0.62 Å beneath it as cut"}, "method": {"name": "r²SCAN on a slab, with HSE06 for the band edges that are marked so", "program": "dft", "known_error": "Magnets with a gap are untested, and on ten faces of other crystals ionisation energies were on average 0.8 eV too low in r²SCAN and 0.4 eV off in HSE06, and up to 1.7 and 1.1 too low."}, "notes": ["The slab was started in the crystal's magnetic order, and no other was tried at the face.", "The band edges are the crystal's own, and leave out the face's states in the gap.", "The moments are sizes, for each element's outermost atoms, however deep those lie. Each is within a sphere whose radius is about 0.4 of its atom's shortest bond, so a change in that bond at the face changes the value by that alone.", "The cut leaves half of one plane on each side, and a face that ends in a whole plane can have very different values.", "The cut breaks 6.1 Cu–S (2.30 Å) and 6.1 Sn–S (2.45 Å) bonds per nm², for the two new faces together.", "The slab's atoms weren't shaken in DFT, so any distortion that orders the orbitals at the face may have been missed. In our tests with a U on six faces whose ions have a choice of orbitals, shaking lowered two surface energies, by 12 and 23%.", "The slab is bare and stoichiometric. A learned potential (PET-OMat) chose its cut and starting positions, from which r²SCAN relaxed it, with its middle held. A reconstruction may have been missed.", "The values leave out spin–orbit coupling.", "The remaining notes are on the crystal's structure and ground state.", "r²SCAN can choose the wrong magnetic order, or give one to a crystal that really has none."], "caution": "Some of these results are doubtful; see the notes after them.", "structure": {"cell": {"a": 5.448, "c": 10.623}, "sites": [["Cu", "4d", 0, 0.5, 0.25], ["Fe", "2a", 0, 0, 0], ["Sn", "2b", 0, 0, 0.5], ["S", "8i", 0.2391, 0.2391, 0.1321]], "relaxed_in": "r²SCAN", "starting_structure": "a measured one from the Crystallography Open Database", "slab": {"atoms": 160, "thickness_A": 24.2, "surface_cell": {"a": 10.9, "b": 13.12, "gamma": 114.5}}}, "values": {"surface_energy_J_per_m2": 0.63, "ionisation_energy_eV": 5.38, "electron_affinity_eV": 4.84, "ionisation_energy_hse06_eV": 6.04, "electron_affinity_hse06_eV": 4.51, "gap_at_face_eV": 0.34, "empty_surface_states_below_conduction_bottom_eV": 0.19, "tensile_surface_stress_averaged_over_directions_N_per_m": 0.5, "outer_atoms_move_out_from_slab_middle_A": {"Sn": -0.6}, "moment_within_spheres_of_topmost_atoms_μB": {"Fe": 3.42}, "their_moment_within_spheres_in_the_crystal_μB": {"Fe": 3.23}}, "ground_state": {"method": "r²SCAN", "program": "dft", "energy_above_hull_meV_per_atom": 21, "magnetic_order": "antiferromagnetic"}, "notes_on_the_results": {"notes": ["Relaxing moves Sn atoms by up to 1.3 Å, so the values are of a face that has rearranged, and may no longer end as it was cut.", "Another cut of this face gives 0.58 J/m², as the mean of its two sides.", "Another cut of this face, which the learned potential puts about as low or lower, wasn't calculated to the end or failed a check.", "The remaining notes are on the crystal's structure and ground state.", "Without a U, the gap in r²SCAN of a compound with moments on an open d shell can be several times too narrow."]}, "run_times": {"this_property": ["The learned potential PET-OMat, first guess at the structure, which DFT may not use (16 atoms): 16 s on 4 vCPUs (Intel Xeon).", "The learned potential PET-OMat, screening and relaxations of candidate slabs, 4 runs (at most 96 atoms): from 59 s (1 face) to 4.2 min (13 faces) on 16 vCPUs, summing to 9.1 min.", "r²SCAN single point, 32 runs (spin-polarised): from 17 s (16 atoms, 5×5×5 k-mesh) to 15 min (80 atoms, 54 k-points, cell with vacuum) on 16 vCPUs (AMD EPYC), summing to 1.9 h.", "r²SCAN single point, 2 runs (96 atoms, 45 k-points, spin-polarised, cell with vacuum): 12 to 14 min each on 32 vCPUs (AMD EPYC).", "r²SCAN relaxation in a fixed cell, 12 runs (spin-polarised, cell with vacuum): from 57 s (32 atoms, 9 k-points, 5 steps) to 19 min (96 atoms, 18 k-points, 13 steps) on 16 vCPUs (AMD EPYC), summing to 62 min.", "r²SCAN single point with band energies, 3 runs (spin-polarised, cell with vacuum): from 88 s (48 atoms, 16 k-points, bands at 20 k-points) to 22 min (160 atoms, 9 k-points, bands at 14 k-points) on 16 vCPUs (AMD EPYC), summing to 31 min.", "r²SCAN single point with band energies, 2 runs (16 atoms, bands at 1 k-point, spin-polarised): 22 s (36 k-points) and 32 s (64 k-points) on 4 vCPUs (AMD EPYC).", "HSE06 single point with band energies (16 atoms, 36 k-points, bands at 5 k-points, spin-polarised): 74 s on 16 vCPUs (AMD EPYC).", "HSE06 single point, 3 runs (spin-polarised, cell with vacuum): from 6.0 min (32 atoms, 9 k-points) to 7.6 min (48 atoms, 6 k-points) on 16 vCPUs (AMD EPYC), summing to 21 min.", "HSE06 single point, 2 runs (spin-polarised, cell with vacuum): 12 min (64 atoms, 8 k-points) and 17 min (96 atoms, 4 k-points) on 32 vCPUs.", "Together these used 94 vCPU-hours.", "These runs were for 7 cuts of its faces together."]}}